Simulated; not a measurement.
{"formula": "Ag2HgI4", "space_group": "I-4", "property": "electronic permittivity and Born charges", "method": {"name": "HSE06 perturbation theory, with the ions held, on the structure from r²SCAN+rVV10", "program": "dft", "known_error": "In our tests of HSE06 on 19 crystals without moments, the electronic permittivity was typically 2% from the measured one, and at worst 35% too low."}, "notes": ["The indices and the reflectance, at normal incidence, hold well below the gap and above the vibrations, and the polarisability is by Clausius and Mossotti's relation. A single permittivity is a mean over directions, and the single index and the reflectance follow from the mean electronic permittivity. The principal indices are listed lowest first, and the birefringence is their spread.", "Tensors have x along a and y in the plane of a and b, and a Born tensor is that of the atom at its site's listed position, with a row for each direction of the field. An element's sites are numbered in the structure's order.", "The structure's stability wasn't tested in HSE06.", "The values leave out spin–orbit coupling.", "The remaining notes are on the crystal's structure and ground state.", "r²SCAN+rVV10 puts Cu's and Ag's filled d levels too high, so such a compound's gap is typically 1 to 2 eV too narrow, and can close.", "With spin–orbit coupling a gap in r²SCAN+rVV10 is usually too narrow, so it needn't be nearer the real one than the gap without."], "caution": "Some of these results are doubtful; see the notes after them.", "values": {"electronic_permittivity": 4.85, "refractive_index": 2.2, "principal_refractive_indices": [2.199, 2.205, 2.205], "birefringence": 0.006, "reflectance_below_the_gap": 0.141, "electronic_polarisability_Å3_per_formula_unit": 34.1, "electronic_permittivity_tensor": [[4.86, 0, 0], [0, 4.86, 0], [0, 0, 4.84]], "born_charges_e": [{"site": "Ag1", "mean": 1.21, "tensor": [[1.29, -0.09, 0], [0.09, 1.29, 0], [0, 0, 1.06]]}, {"site": "Ag2", "mean": 1.2, "tensor": [[1.15, -0.08, 0], [0.08, 1.15, 0], [0, 0, 1.3]]}, {"site": "Hg", "mean": 2.56, "tensor": [[2.57, 0.24, 0], [-0.24, 2.57, 0], [0, 0, 2.53]]}, {"site": "I", "mean": -1.24, "tensor": [[-1.28, -0.49, -0.37], [-0.45, -1.22, -0.05], [-0.37, 0.01, -1.22]]}]}, "structure": {"cell": {"a": 6.344, "c": 12.636}, "sites": [["Ag", "2a", 0, 0, 0], ["Ag", "2c", 0, 0.5, 0.25], ["Hg", "2b", 0, 0, 0.5], ["I", "8g", 0.23, 0.2703, 0.635]], "relaxed_in": "r²SCAN+rVV10", "starting_structure": "a measured one from the Crystallography Open Database"}, "ground_state": {"method": "r²SCAN+rVV10", "program": "dft", "energy_above_hull_meV_per_atom": 5, "magnetic_order": "none"}, "notes_on_the_results": {"notes": ["Those differ slightly, which adds to the error of any difference between the runs, and can by itself fail a check.", "The field's first k-mesh was too coarse, so HSE06's response is from a finer one."]}, "run_times": {"this_property": ["HSE06 single point (7 atoms, 16 k-points): 15 s on 16 vCPUs (AMD EPYC).", "HSE06 DFPT permittivity and Born charges with their ground state (7 atoms, 16 k-points): 6.9 min on 16 vCPUs (AMD EPYC).", "r²SCAN DFPT permittivity and Born charges with their ground state (7 atoms, 16 k-points): 82 s on 4 vCPUs (AMD EPYC).", "r²SCAN DFPT permittivity and Born charges with their ground state (7 atoms, 75 k-points, further k-points of its own for the field's response): 31 s on 16 vCPUs (AMD EPYC).", "HSE06 DFPT permittivity and Born charges with their ground state (7 atoms, 75 k-points, further k-points of its own for the field's response): 1.8 min on 32 vCPUs (Intel Xeon).", "Together these used 3.1 vCPU-hours."]}}